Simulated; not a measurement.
{"formula": "Lu5As2O10Cl", "space_group": "C2/m", "property": "electric field gradients and quadrupole couplings", "method": {"name": "r²SCAN", "program": "dft", "known_error": "In our tests on 74 crystals, 83 quadrupole couplings of various elements lay typically 10% from the measured ones, and within 25% four times in five, though small ones can be far off."}, "notes": ["The gradients are for atoms at rest. Vzz is the tensor's principal value of largest size. A coupling is the size of eQVzz/h, for the isotope's tabulated quadrupole moment Q (Stone, IAEA, INDC(NDS)-0833, 2021). A site's number counts its element's sites in the structure's order.", "Spin–orbit coupling is left out, which can move the gradients at and beside Lu. In our tests it moved some heavy elements' by next to nothing, and Bi's in Bi₂Se₃ by over half.", "The remaining notes are on the crystal's structure and ground state.", "The gap in r²SCAN is typically 20 to 30% too narrow, by our tests."], "caution": "Some of these results are doubtful; see the notes after them.", "structure": {"cell": {"a": 11.693, "b": 5.44, "c": 8.525, "beta": 114.33}, "sites": [["Lu", "2a", 0, 0, 0], ["Lu", "4i", 0.2605, 0, 0.8846], ["Lu", "4i", 0.4977, 0, 0.2898], ["As", "4i", 0.2139, 0, 0.3966], ["O", "4i", 0.3689, 0, 0.4147], ["O", "8j", 0.1199, 0.2519, 0.9092], ["O", "8j", 0.1408, 0.24, 0.2399], ["Cl", "2c", 0, 0, 0.5]], "relaxed_in": "r²SCAN", "starting_structure": "a guess, made by putting other elements into another crystal's structure, and relaxing or resizing it with learned potentials"}, "values": {"sites": {"Lu1": {"Vzz_1e21_V_per_m2": -13.9, "asymmetry": 0.81, "isotope": "175Lu", "quadrupole_coupling_size_MHz": 1176, "highest_NQR_line_MHz": 234}, "Lu2": {"Vzz_1e21_V_per_m2": 24.2, "asymmetry": 0.23, "isotope": "175Lu", "quadrupole_coupling_size_MHz": 2041, "highest_NQR_line_MHz": 435}, "Lu3": {"Vzz_1e21_V_per_m2": -15.9, "asymmetry": 1.0, "isotope": "175Lu", "quadrupole_coupling_size_MHz": 1342, "highest_NQR_line_MHz": 257}, "As": {"Vzz_1e21_V_per_m2": -24.9, "asymmetry": 0.2, "isotope": "75As", "quadrupole_coupling_size_MHz": 187, "highest_NQR_line_MHz": 94.2}, "O1": {"Vzz_1e21_V_per_m2": 8.29, "asymmetry": 0.25, "isotope": "17O", "quadrupole_coupling_size_MHz": 5.13, "highest_NQR_line_MHz": 1.52}, "O2": {"Vzz_1e21_V_per_m2": 0.99, "asymmetry": 0.5, "isotope": "17O", "quadrupole_coupling_size_MHz": 0.615, "highest_NQR_line_MHz": 0.176}, "O3": {"Vzz_1e21_V_per_m2": 8.48, "asymmetry": 0.11, "isotope": "17O", "quadrupole_coupling_size_MHz": 5.25, "highest_NQR_line_MHz": 1.57}, "Cl": {"Vzz_1e21_V_per_m2": 4.46, "asymmetry": 0.41, "Vzz_axis": "at 66° to its shortest bond (to As)", "isotope": "35Cl", "quadrupole_coupling_size_MHz": 8.81, "highest_NQR_line_MHz": 4.53}}}, "ground_state": {"method": "r²SCAN", "program": "dft", "energy_above_hull_meV_per_atom": 7, "magnetic_order": "none"}, "notes_on_the_results": {"notes": ["By Löwdin's projections, Cl's p orbital along the axis of Vzz holds 1.82 electrons, and the two across it 1.84 each on average. These counts move charge from anions to cations, so they compare only between sites with like neighbours, and to about 0.03 electron. In our tests an imbalance of under 0.2 electron followed the gradient poorly.", "Where the asymmetry is near 1, Vzz's sign and axis say little."]}, "run_times": {"this_property": ["r²SCAN single point with electric field gradients (18 atoms, 200 k-points): 19 s on 16 vCPUs (Intel Xeon).", "r²SCAN single point (18 atoms, 200 k-points): 25 s on 16 vCPUs (Intel Xeon).", "Together these used 12 vCPU-minutes."]}}